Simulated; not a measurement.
{"formula": "CaSe", "space_group": "Fm-3m", "property": "relaxed structure and ground state", "method": {"name": "LDA", "program": "dft", "in_general": "The crystal is relaxed with density functional theory in a plane-wave PAW code, using LDA, the local density approximation, with spin. DFT starts from a learned potential's guess (PET-MAD or PET-OMat) where that lies near the starting structure, and from the starting structure too where the guess goes far. A few collinear magnetic orders are tried wherever a moment survives, and the relaxation keeps the starting symmetry unless such an order lowers it. All this is at 0 K, for perfectly ordered crystals, without zero-point energy, spin–orbit coupling, a Hubbard U or long-range dispersion forces.", "caveats": ["Its PAW files were made for PBE, and in tests two programs' LDA formation energies typically differed by 0.01 eV per atom, and by 0.02 in oxides."]}, "structure": {"cell": {"a": 5.792}, "sites": [["Ca", "4a", 0, 0, 0], ["Se", "4b", 0.5, 0.5, 0.5]], "relaxed_in": "LDA", "starting_structure": "a measured one from the Crystallography Open Database", "before_relaxation": {"space_group": "Fm-3m", "cell": {"a": 5.91}, "sites": [["Ca", "4a", 0, 0, 0], ["Se", "4b", 0.5, 0.5, 0.5]]}}, "values": {"volume_Å3_per_atom": 24.28, "density_g_per_cm3": 4.07, "formation_energy_eV_per_atom": -2.115, "band_gap_eV": 1.71, "least_direct_gap_eV": 2.72, "magnetic_order": "none"}, "measured": ["Measured at an unlisted temperature: a = 5.910 Å (Wyckoff, Crystal Structures, volume 1, 1963; COD 9008607). That cell is probably in the old kX units, and so may be 0.2% too short. The relaxed volume is 5.9% smaller."], "notes_on_the_results": {"notes": ["Relaxed CaSe: space group Fm-3m, 2 atoms in the primitive cell, 24.28 Å³ per atom, 4.07 g/cm³", "Neighbours: Ca has 6 Se at 2.90 Å [CaSe₆ octahedron]. Se has 6 Ca at 2.90 Å.", "Formation energy: −2.115 eV per atom, from fcc Ca (space group Fm-3m) and trigonal Se (space group P3_121).", "Magnetism: no moments survive from a start with parallel spins.", "Band gap (LDA): 1.71 eV, indirect, from Γ to X. The least direct gap is 2.72 eV, at X."]}, "run_times": {"this_calculation": ["The learned potential PET-MAD, first guess at the structure, which DFT may not use (2 atoms): 12 s on 4 vCPUs (Intel Xeon).", "LDA single point, 2 runs (2 atoms): 1 s (6×6×6 k-mesh, spin-polarised) and 1 s (9×9×9 k-mesh) on 4 vCPUs (Intel Xeon).", "LDA relaxation (2 atoms, 6×6×6 k-mesh, 5 steps): 2 s on 4 vCPUs (Intel Xeon).", "LDA single point with band energies, 2 runs (2 atoms, 6×6×6 k-mesh): 1 s (bands at 46 k-points) and 1 s (bands at 6 k-points) on 4 vCPUs (Intel Xeon).", "Together these used 72 vCPU-seconds."]}}